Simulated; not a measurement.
{"formula": "Ti2Ga3Al", "space_group": "Cmmm", "property": "electric field gradients and quadrupole couplings", "method": {"name": "r²SCAN", "program": "dft", "known_error": "In our tests on 74 crystals, 83 quadrupole couplings of various elements lay typically 10% from the measured ones, and within 25% four times in five, though small ones can be far off."}, "notes": ["The gradients are for atoms at rest. Vzz is the tensor's principal value of largest size. A coupling is the size of eQVzz/h, for the isotope's tabulated quadrupole moment Q (Stone, IAEA, INDC(NDS)-0833, 2021). A site's number counts its element's sites in the structure's order."], "caution": "Some of these results are doubtful; see the notes after them.", "values": {"sites": {"Ti": {"Vzz_1e21_V_per_m2": 1.64, "asymmetry": 0.66, "isotope": "49Ti", "quadrupole_coupling_size_MHz": 9.79, "highest_NQR_line_MHz": 2.0}, "Ga1": {"Vzz_1e21_V_per_m2": 8.4, "asymmetry": 0.77, "isotope": "69Ga", "quadrupole_coupling_size_MHz": 34.7, "highest_NQR_line_MHz": 19.0}, "Ga2": {"Vzz_1e21_V_per_m2": 6.38, "asymmetry": 0.72, "isotope": "69Ga", "quadrupole_coupling_size_MHz": 26.4, "highest_NQR_line_MHz": 14.3}, "Al": {"Vzz_1e21_V_per_m2": 3.18, "asymmetry": 0.3, "Vzz_axis": "along a", "isotope": "27Al", "quadrupole_coupling_size_MHz": 11.3, "highest_NQR_line_MHz": 3.32}}}, "structure": {"cell": {"a": 3.826, "b": 12.141, "c": 3.978}, "sites": [["Ti", "4i", 0, 0.3456, 0], ["Ga", "2a", 0, 0, 0], ["Ga", "4j", 0, 0.1746, 0.5], ["Al", "2c", 0.5, 0, 0.5]], "relaxed_in": "r²SCAN", "starting_structure": "a calculated one from the Alexandria database"}, "ground_state": {"method": "r²SCAN", "program": "dft", "energy_above_hull_meV_per_atom": 5, "magnetic_order": "none"}, "notes_on_the_results": {"notes": ["By Löwdin's projections, Al's p orbital along the axis of Vzz holds 0.58 electrons, and the two across it 0.78 each on average. These counts move charge from anions to cations, so they compare only between sites with like neighbours, and to about 0.03 electron. In our tests an imbalance of under 0.2 electron followed the gradient poorly.", "At Ti, Ga1 and Ga2, a coarser mesh of k-points may change the gradient by up to a quarter, or by 0.04 × 10²¹ V/m² where it is small."]}, "run_times": {"this_property": ["r²SCAN single point with electric field gradients (6 atoms, 4,116 k-points): 17 s on 16 vCPUs (AMD EPYC).", "r²SCAN single point with electric field gradients (6 atoms, 2,112 k-points): 27 s on 4 vCPUs (AMD EPYC).", "r²SCAN single point (6 atoms, 972 k-points): 22 s on 4 vCPUs (AMD EPYC).", "Together these used 7.8 vCPU-minutes."]}}